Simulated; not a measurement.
{"formula": "YbAgF4", "space_group": "I4/mcm", "property": "effective masses", "method": {"name": "r²SCAN without spin–orbit coupling or phonons, as the bare bands' conductivity masses, averaged over each edge's carriers at 300 K", "program": "The DFT code and BoltzTraP2 26.3.1"}, "notes": ["A carrier's mass is the harmonic mean over directions.", "The distance to the next band is the least at one k-point, among the states within 0.1 eV of the edge.", "Spin–orbit coupling on its heavy atoms can change the masses markedly.", "The moments are held in their order, which a real crystal may have lost at 300 K. Another order, even of nearly the same energy, can halve or double a heavy mass.", "Values are capped at 50 mₑ. A heavier mass is only rough, and the interpolation's noise can make it far too light.", "Coordinates of k are in the reciprocal axes of the conventional cell.", "The remaining notes are on the crystal's structure and ground state.", "r²SCAN binds trivalent Yb too weakly, by about 0.6 eV for each Yb atom beyond its usual error, and divalent YbCl₂ by 0.4, in our tests against measurement. It also puts Yb's filled 4f levels too high, which narrows the gap of a compound of divalent Yb or closes it.", "Beside the open 4f shell of trivalent Ce, Eu or Yb, the gap in r²SCAN usually opens at the 4f levels, and was 4 to 8 times too narrow in our tests on five oxides.", "r²SCAN can choose the wrong magnetic order, or give one to a crystal that really has none."], "caution": "Some of these results are doubtful; see the notes after them.", "values": {"electron_mass_mₑ": "over 50", "electron_masses_by_direction_mₑ": {"in the ab plane": "over 50", "along c": "over 50"}, "electron_density_of_states_mass_mₑ": 48, "effective_density_of_conduction_states_at_300_K_per_cm3": 8.4e+21, "conduction_bottom_at": "near k = (0.29, 0, 0)", "distance_to_the_next_conduction_band_of_its_spin_eV": 2.46, "hole_mass_mₑ": 7.9, "hole_masses_by_direction_mₑ": {"in the ab plane": 21, "along c": 3.5}, "hole_density_of_states_mass_mₑ": 20, "effective_density_of_valence_states_at_300_K_per_cm3": 2.2e+21, "valence_top_at": "zone-boundary point k = (0.5, 0.5, 0)", "distance_to_the_next_valence_band_of_its_spin_eV": 0.0}, "structure": {"cell": {"a": 5.292, "c": 11.94}, "sites": [["Ag", "4d", 0, 0.5, 0], ["Yb", "4a", 0, 0, 0.25], ["F", "16l", 0.2094, 0.7094, 0.1479]], "relaxed_in": "r²SCAN", "starting_structure": "a guess, made by putting other elements into another crystal's structure, and relaxing or resizing it with learned potentials"}, "ground_state": {"method": "r²SCAN", "program": "dft", "energy_above_hull_meV_per_atom": 0, "magnetic_order": "antiferromagnetic", "kind_of_order_is_decided_in_this_method": false}, "notes_on_the_results": {"notes": ["Electrons, whose edge lies at a point near k = (0.29, 0, 0): 290 mₑ in the ab plane and 180 along c, with a harmonic mean of 240. Their density-of-states mass, with all bands and valleys, is 48.2 mₑ. At the edge's own wavevector, the next band of its spin lies 3.03 eV higher. Among the states within 0.1 eV of the edge, that vertical distance falls to about 2.46 eV.", "HSE06 puts the conduction bottom at zone-boundary point k = (0.5, 0.5, 0), so the electrons' masses may differ from these.", "The gap of these bands, 0.44 eV, is well under HSE06's, 3.79, so their edges may be other states than the real ones, or have other shapes.", "The remaining notes are on the crystal's structure and ground state.", "The magnetic order is undecided, since the lowest states are too close to rank with confidence.", "The gap depends on the order: in r²SCAN and on the same k-points, another state, with a net moment of 1.0 μB per formula unit, has a gap that is 0.07 eV narrower."], "on_the_method": {"known_error": "We have no test on magnets or on bands as narrow as its electrons' and holes', whose masses depend strongly on the functional, and whose real carriers often hop as small polarons."}}, "run_times": {"this_property": ["r²SCAN single point with band energies, 5 runs (12 atoms, 245 k-points, spin-polarised): from 13 s (bands at 46 k-points) to 46 s (bands at 320 k-points) on 16 vCPUs (AMD EPYC), summing to 2.4 min.", "r²SCAN single point with band energies (12 atoms, 245 k-points, bands at 2 k-points, spin-polarised): 24 s on 4 vCPUs (AMD EPYC).", "BoltzTraP2, band interpolation and Boltzmann transport (12 atoms, 6 bands, 273 irreducible k-points): 7 s on 4 vCPUs (AMD EPYC).", "Together these used 41 vCPU-minutes."]}}